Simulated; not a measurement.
{"formula": "Sc2Mg2AuCd3", "space_group": "P-4m2", "property": "electric field gradients and quadrupole couplings", "method": {"name": "r²SCAN", "program": "dft", "known_error": "In our tests on 74 crystals, 83 quadrupole couplings of various elements lay typically 10% from the measured ones, and within 25% four times in five, though small ones can be far off."}, "notes": ["Spin–orbit coupling is left out, which can move the gradients at and beside Au. In our tests it moved some heavy elements' by next to nothing, and Bi's in Bi₂Se₃ by over half."], "caution": "Some of these results are doubtful; see the notes after them.", "values": {"sites": null}, "structure": {"cell": {"a": 4.852, "c": 6.829}, "sites": [["Sc", "2g", 0, 0.5, 0.2385], ["Mg", "2g", 0, 0.5, 0.7564], ["Au", "1a", 0, 0, 0], ["Cd", "1b", 0.5, 0.5, 0], ["Cd", "1c", 0.5, 0.5, 0.5], ["Cd", "1d", 0, 0, 0.5]], "relaxed_in": "r²SCAN", "starting_structure": "a calculated one from the Open Quantum Materials Database"}, "ground_state": {"method": "r²SCAN", "program": "dft", "energy_above_hull_meV_per_atom": 0, "magnetic_order": "none"}, "notes_on_the_results": {"notes": ["The gradients are for atoms at rest. Vzz is the tensor's principal value of largest size, in 10²¹ V/m², and η its asymmetry. C_Q is the size of eQVzz/h, for ¹⁹⁷Au, which has spin 3/2 and Q = +547 mb (Stone, IAEA, INDC(NDS)-0833, 2021). A site's number counts its element's sites in the structure's order. None is given as a value, since a gradient at Au didn't settle.", "The gradient at Au didn't settle, since its Vzz of about −0.72 changes by 0.68 on a coarser mesh of k-points.", "Vzz at other sites: Sc −0.88 (with η = 0.86, so of unsure sign), Mg −0.17, Cd1 −1.88, Cd2 +0.75, Cd3 +1.90.", "At another element's site that isn't called unsure, a coarser mesh of k-points may change the gradient by up to a quarter, or by 0.04 × 10²¹ V/m² where it is small."]}, "run_times": {"this_property": ["r²SCAN single point with electric field gradients (8 atoms, 2,592 k-points, 800 eV cutoff): 3.3 min on 16 vCPUs (Intel Xeon).", "r²SCAN single point with electric field gradients (8 atoms, 1,210 k-points, 800 eV cutoff): 55 s on 4 vCPUs (AMD EPYC).", "Together these used 57 vCPU-minutes."]}}